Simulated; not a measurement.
{"title": "On ScF₃(100) at its fivefold site, one Sc atom takes 1 OH in exchange for the surface's halide", "sort": "ligand exchange", "process": "A model of a step in thermal atomic layer etching. Materials and reagents are varied systematically, so this pair needn't be a known or workable etch.", "surface": "ScF₃(100) at its fivefold site. The reacting atom is one of the top Sc atoms, chosen for its low coordination. It starts with 5 F as neighbours, of which no F is terminal.", "notation": "Each energy is that of its equation's right side less the left, so it's negative where energy is released. What isn't in square brackets is a gas.", "series": [{"series": "On fluorides and fluorinated surfaces, a metal atom takes 1 OH in exchange for the surface's halide", "what_changes": "the surface", "here": "ScF₃(100) at its fivefold site"}, {"series": "On ScF₃(100) at its fivefold site, one Sc atom takes 1 of an anionic ligand in exchange for the surface's halide", "what_changes": "the ligand", "here": "OH"}, {"series": "On ScF₃(100) at its fivefold site, one Sc atom takes one OH after another", "what_changes": "their number", "here": 1}], "method": {"slab": "The slab was cut from the crystal, at r²SCAN+rVV10's lattice, as a stoichiometric and nonpolar one whose ending the learned potential PET-MAD chose. Both its sides were relaxed in r²SCAN+rVV10 before its lowest atoms were held. For this record DFT relaxed all but the 35 held atoms of the slab's 120 (Sc₃₀F₉₀), in a periodic cell of 12.72 by 12.72 Å at 90° (1.62 nm²) that is 32.5 Å high.", "dft": "Plane-wave PAW DFT in our DFT code, with a cutoff of 570 eV (around which the plane waves fade out), the Γ point alone, Gaussian smearing of 0.02 eV and a dipole correction. Each gas is one molecule in a box, at the same cutoff. Structures were converged on r²SCAN+rVV10's own forces, to 0.03 eV/Å unless a doubt says otherwise, by our optimiser, in which a learned potential only chooses the next point. Each energy is then a single point with a search for lower electronic states, magnetic ones included. The values in HSE06-D3(BJ), rev-vdW-DF2, RPBE and ωB97M-V are such single points on r²SCAN+rVV10's structures, and not those methods' own minima or saddles. RPBE has no dispersion term, so can put a state that dispersion binds, as it does a large adsorbed molecule, far too high.", "search": "Each changed surface was searched with the potential PET-MAD-S 1.6, learned from r²SCAN without spin, with D3(BJ) added, in 144 to 528 relaxations from random starts, short hot dynamics, ligands placed anew and hops of anions. Only forms in which every ligand is whole and bonded to the reacting atom, and no other metal atom has moved by over 1.6 Å, were counted. Those counts include a deeper search, from new starts and with more moves of anions, for the surface without its Sc atom and 3 F. The vacancy was also searched without the limit on moves. More starts were then made from these states' forms and their relatives' (with other ligands, or more or fewer, on this slab or a like one), and most were first relaxed and ranked with a second learned potential. Such a start led DFT to the given form of [the surface without its Sc atom and 3 F] and [the surface without its Sc atom and 3 F, with its other metal atoms free to change sites]. This record's counts and times leave out that ranking, and the starts that weren't kept. Molecules' shapes and spins were searched with the learned potential OrbMol-v2. DFT relaxed the lowest one or few of each, and its own lowest is given. A lower form may exist.", "crystal": "The bulk crystal is ScF₃ in the space group Pm-3m, relaxed in r²SCAN+rVV10, with a 5×5×5 mesh of k-points."}, "known_errors": ["This sort missed our check against the temperatures at which chlorosilanes and TiCl₄ begin to etch fluoride powders, which tests only an order. Over 17 cases, the energy of an atom's whole removal from one flat face in r²SCAN+rVV10 put 28 of 38 like pairs (74%) in the measured order, where the mark was 75% and chance gives 50%. Those cases rest on seven slabs, and no other ligand or sort of surface was tested.", "A search with twice the effort and another seed led DFT to a form of one of the changed surfaces over 0.1 eV lower in 11 of 46 repeated cases (by up to 1.33 eV). Those repeats were made without any deeper search. On halides, slabs with 1.5 to 2.1 times the atoms changed 12 cases' energies by 0.076 eV on average (2.1% of their mean size), and by at most 0.22. VASP, on the same structures and where it found the same total moments, changed 26 cases' energies by 0.035 eV on average (1.3% of their mean size), and by at most 0.18. A finer k-mesh changed 24 cases' energies by 0.007 eV on average (0.2% of their mean size), and by at most 0.08.", "With two or more ligands on the atom, one search alone can miss a far lower form. ", "Molecules and crystals passed our check of the changes between like cases, against measured or tabulated enthalpies, which include the vibrations that these energies lack. r²SCAN+rVV10's mean errors, with their shares of the enthalpies' mean size, were 0.17 eV (5%) for 19 sublimations of halides, 0.10 eV (9%) for 13 gaseous dimers and adducts, 0.31 eV (33%) for 9 gas reactions that each exchange two to four F for Cl (half of it from InF₃ alone) and 0.33 eV (35%) for 4 reactions that form gaseous acetylacetonates. In the first two groups its values mostly lie above the enthalpies. On r²SCAN+rVV10's structures the four shares were 4, 8, 50 and 52% in HSE06-D3(BJ); 11, 10, 39 and 46% in rev-vdW-DF2; 43, 42, 41 and 53% in RPBE; 4, 5, 35 and 24% in ωB97M-V.", "Energies are electronic ones, extrapolated to no smearing, with no zero-point, thermal or entropy terms and no spin–orbit coupling. They hold for this slab and coverage, and the slab's size wasn't varied for this case.", "These are differences between minima. No barrier was calculated, nor any decomposition of the ligands, and each gas is the one written molecule, though some would condense or form larger ones."], "doubts": ["Some of these results are doubtful; see the notes after them."], "values": [{"quantity": "energy to take up the last ligand from its acid", "definition": "[the starting surface] + H₂O → [the surface with 1 OH on its Sc atom and 1 F fewer] + HF", "eV": {"r²SCAN+rVV10": 0.45, "HSE06-D3(BJ)": 0.53, "rev-vdW-DF2": 0.47, "RPBE": 0.65, "ωB97M-V": 0.36}, "agreement": "The 4 methods with dispersion agree on the sign, and span 0.17 eV, or 38% of r²SCAN+rVV10's value. RPBE, without dispersion, has the same sign as r²SCAN+rVV10."}, {"quantity": "energy for the atom to leave with its ligands", "definition": "[the surface with 1 OH on its Sc atom and 1 F fewer] → [the surface without its Sc atom and 3 F] + ScF₂(OH)", "eV": {"r²SCAN+rVV10": 5.19, "HSE06-D3(BJ)": 5.56, "rev-vdW-DF2": 4.89, "RPBE": 4.54, "ωB97M-V": 5.28}, "agreement": "The 4 methods with dispersion agree on the sign, and span 0.67 eV, or 13% of r²SCAN+rVV10's value. RPBE, without dispersion, has the same sign as r²SCAN+rVV10."}, {"quantity": "energy for the atom to leave as its plain halide", "definition": "[the starting surface] → [the surface without its Sc atom and 3 F] + ScF₃", "eV": {"r²SCAN+rVV10": 5.04, "HSE06-D3(BJ)": 5.53, "rev-vdW-DF2": 4.78, "RPBE": 4.57, "ωB97M-V": 5.09}, "agreement": "The 4 methods with dispersion agree on the sign, and span 0.75 eV, or 15% of r²SCAN+rVV10's value. RPBE, without dispersion, has the same sign as r²SCAN+rVV10."}, {"quantity": "energy of the whole removal from this site", "definition": "[the starting surface] + H₂O → [the surface without its Sc atom and 3 F] + ScF₂(OH) + HF", "eV": {"r²SCAN+rVV10": 5.64, "HSE06-D3(BJ)": 6.09, "rev-vdW-DF2": 5.36, "RPBE": 5.19, "ωB97M-V": 5.65}, "agreement": "The 4 methods with dispersion agree on the sign, and span 0.73 eV, or 13% of r²SCAN+rVV10's value. RPBE, without dispersion, has the same sign as r²SCAN+rVV10."}, {"quantity": "energy of the vacancy's healing", "definition": "[the surface without its Sc atom and 3 F] → [the surface without its Sc atom and 3 F, with its other metal atoms free to change sites]", "eV": {"r²SCAN+rVV10": -0.47, "HSE06-D3(BJ)": -0.46, "rev-vdW-DF2": -0.44, "ωB97M-V": -0.5}}, {"quantity": "energy of the whole removal from the bulk crystal", "definition": "[one Sc atom's share of the bulk crystal] + H₂O → ScF₂(OH) + HF", "eV": {"r²SCAN+rVV10": 4.36, "HSE06-D3(BJ)": 4.26, "rev-vdW-DF2": 3.85, "RPBE": 3.1, "ωB97M-V": 4.34}, "agreement": "The 4 methods with dispersion agree on the sign, and span 0.51 eV, or 12% of r²SCAN+rVV10's value. RPBE, without dispersion, has the same sign as r²SCAN+rVV10."}], "notes": ["The energies of leaving and removal are to the vacancy at the atom's own site. Adding the energy of healing gives them once its neighbours have moved. The healed form includes a wider rearrangement of the slab."], "states": {"about": "All of these are r²SCAN+rVV10's, unless a key names another method. An atom's number is its place in the cell, and a bonded neighbour is any atom within about 1.3 times the sum of the covalent radii. A slab's gap and edges are those of the whole thin slab at its k-points, surface states and underside included, so they aren't the material's own. Where a molecule has no bound empty level, its LUMO is a state of its box. The dipole is the whole cell's, and is positive where its positive end is on top. Numbers differ from state to state. Positions are those of the reacting atom, its ligands and their bonded neighbours, or of the atoms around a vacancy, with the vacuum along +z.", "each": [{"state": "the starting surface", "formula": "Sc₃₀F₉₀", "bonded_neighbours_Å": {"Sc23": "F70 1.92, F97 1.98, F98 1.99, F99 1.99, F92 1.99"}, "bonds_that_tie_it_to_the_surface_Å": {"Sc23": [1.92, 1.98, 1.99, 1.99, 1.99]}, "bader_charges_e": {"Sc23": 2.27}, "gap_eV": {"r²SCAN+rVV10": 5.96, "HSE06-D3(BJ)": 7.66}, "band_edges_from_the_vacuum_eV": {"r²SCAN+rVV10": {"highest_filled": -10.08, "lowest_empty": -4.12}, "HSE06-D3(BJ)": {"highest_filled": -11.18, "lowest_empty": -3.52}}, "dipole_e_Å": 0.01, "positions_Å": "Sc23 8.91 1.27 15.91; F70 8.82 1.41 13.99; F92 10.78 0.63 16.08; F97 9.55 3.12 16.28; F98 7.06 1.87 16.30; F99 8.31 -0.61 16.11"}, {"state": "the surface with 1 OH on its Sc atom and 1 F fewer", "formula": "Sc₃₀HOF₈₉", "other_starts_relaxed_by_dft_lie_higher_by_eV": [0.11, 0.12, 0.14], "bonded_neighbours_Å": {"Sc23": "F70 1.99, F97 2.00, F99 2.02, F98 2.09, F92 2.10, O120 2.16"}, "bonds_that_tie_it_to_the_surface_Å": {"Sc23": [1.99, 2.0, 2.02, 2.09, 2.1]}, "ligands'_bonds_to_metal_atoms_Å": ["OH: O120–Sc23 2.16, O120–Sc30 2.09"], "rise_from_its_starting_place_Å": -0.02, "bader_charges_e": {"Sc23": 2.27, "O120": -1.28, "sum over the ligands": -0.69}, "gap_eV": {"r²SCAN+rVV10": 5.47, "HSE06-D3(BJ)": 7.07}, "band_edges_from_the_vacuum_eV": {"r²SCAN+rVV10": {"highest_filled": -9.02, "lowest_empty": -3.55}, "HSE06-D3(BJ)": {"highest_filled": -9.98, "lowest_empty": -2.92}}, "dipole_e_Å": 0.52, "positions_Å": "Sc23 9.23 1.22 15.88; Sc30 12.48 0.12 16.04; F70 8.70 1.44 13.97; F92 11.06 0.96 14.88; F97 9.68 3.14 16.23; F98 7.27 1.83 16.31; F99 8.44 -0.64 15.92; O120 10.79 0.51 17.21; H121 10.58 0.08 18.04"}, {"state": "H₂O", "formula": "H₂O", "bonded_neighbours_Å": {"H1": "O2 0.96"}, "bader_charges_e": {"H1": 0.57, "O2": -1.14}}, {"state": "HF", "formula": "HF", "bonded_neighbours_Å": {"H1": "F2 0.92"}, "bader_charges_e": {"H1": 0.72, "F2": -0.72}}, {"state": "the surface without its Sc atom and 3 F", "formula": "Sc₂₉F₈₇", "other_starts_relaxed_by_dft_lie_higher_by_eV": [0.4, 0.5, 0.62, 0.79], "bonded_neighbours_Å": {"Sc13": "F39 1.91, F69 2.00, F68 2.00, F70 2.00, F61 2.01", "Sc25": "F100 1.99, F109 2.03, F77 2.04, F90 2.04, F99 2.08, F101 2.21", "Sc23": "F97 2.00, F108 2.01, F95 2.02, F71 2.03, F92 2.11, F96 2.16", "Sc24": "F74 1.98, F98 2.00, F94 2.00, F108 2.13, F97 2.13, F99 2.14", "Sc28": "F86 2.00, F105 2.01, F106 2.03, F89 2.04, F109 2.11, F100 2.14", "F95": "Sc23 2.02, Sc22 2.11", "F90": "Sc25 2.04, Sc29 2.09"}, "gap_eV": {"r²SCAN+rVV10": 5.6, "HSE06-D3(BJ)": 7.32}, "dipole_e_Å": 0.18, "positions_Å": "Sc13 8.92 1.25 11.89; Sc23 7.74 -3.77 15.88; Sc24 6.18 -6.68 15.83; Sc25 3.96 2.60 15.89; Sc28 1.01 4.07 15.81; F90 2.55 1.25 15.30; F95 9.05 -5.18 15.27"}, {"state": "ScF₂(OH)", "formula": "ScHOF₂", "bonded_neighbours_Å": {"Sc1": "F2 1.85, F3 1.85, O4 1.86"}, "bader_charges_e": {"Sc1": 2.14, "F2": -0.73, "F3": -0.73, "O4": -1.29}, "homo_lumo_gap_eV": {"r²SCAN+rVV10": 5.22, "HSE06-D3(BJ)": 6.34}, "positions_Å": "Sc1 7.95 7.64 8.51; F2 9.45 7.54 9.58; F3 6.55 6.47 8.82; O4 7.85 8.89 7.13; H5 7.80 9.52 6.42"}, {"state": "ScF₃", "formula": "ScF₃", "bonded_neighbours_Å": {"Sc1": "F3 1.84, F4 1.84, F2 1.84"}, "bader_charges_e": {"Sc1": 2.16, "F4": -0.72}}, {"state": "the surface without its Sc atom and 3 F, with its other metal atoms free to change sites", "formula": "Sc₂₉F₈₇", "other_starts_relaxed_by_dft_lie_higher_by_eV": [0.77, 0.79, 0.99, 1.0, 1.0, 1.1, 1.26], "bonded_neighbours_Å": {"Sc29": "F69 1.92, F96 1.96, F97 2.02, F91 2.02, F95 2.12", "F95": "Sc22 2.11, Sc29 2.12", "F69": "Sc29 1.92, Sc13 2.10", "F97": "Sc29 2.02, Sc23 2.17", "F96": "Sc29 1.96, Sc25 2.12", "F91": "Sc29 2.02, Sc26 2.12", "Sc26": "F81 1.95, F103 2.03, F104 2.04, F98 2.08, F109 2.09, F91 2.12", "Sc21": "F63 1.96, F105 2.04, F93 2.07, F107 2.10, F108 2.10, F92 2.10"}, "gap_eV": {"r²SCAN+rVV10": 5.53, "HSE06-D3(BJ)": 7.13}, "dipole_e_Å": 1.14}]}, "notes_on_the_results": {"doubts": ["In the surface without its Sc atom and 3 F, 3 atoms that lay over 6 Å from the site have moved by over 0.9 Å, so its energy includes a wider rearrangement, and may depend on the cell.", "Against the bulk crystal the vacancy costs 1.28 eV in r²SCAN+rVV10 but 1.83 in HSE06-D3(BJ), so its form may be peculiar to the former."]}, "run_times": ["r²SCAN+rVV10 relaxation in our DFT code, with the learned potential PET-MAD choosing the steps, 19 runs (116 to 121 atoms): 44 to 468 s each on 16 vCPUs (AMD EPYC, AMD EPYC 9755, Intel Xeon).", "r²SCAN+rVV10 single point in our DFT code, with a search for lower electronic states, 19 runs (116 to 121 atoms): 87 to 322 s each on 16 vCPUs (AMD EPYC, AMD EPYC 9755, Intel Xeon, Intel Xeon 6975P-C).", "search for low forms with the learned potential PET-MAD and D3(BJ), 3 runs (116 to 121 atoms): 1,049 to 2,608 s each on 16 vCPUs (AMD EPYC, Intel Xeon).", "search for low forms with the learned potential PET-MAD and D3(BJ), 3 runs (116 to 120 atoms): 1,536 to 3,007 s each on 32 vCPUs (AMD EPYC).", "rev-vdW-DF2 single point in our DFT code, with a search for lower electronic states, 4 runs (116 to 121 atoms): 55 to 129 s each on 16 vCPUs (AMD EPYC, AMD EPYC 9755, Intel Xeon 6975P-C).", "RPBE single point in our DFT code, with a search for lower electronic states, 4 runs (116 to 121 atoms): 38 to 95 s each on 16 vCPUs (AMD EPYC, AMD EPYC 9755, Intel Xeon 6975P-C).", "HSE06-D3(BJ) single point in our DFT code, with a search for lower electronic states, 4 runs (116 to 121 atoms): 18 to 24 s each on one H100.", "ωB97M-V single point in our DFT code, with a search for lower electronic states (120 atoms): 54 s on one H200.", "ωB97M-V single point in our DFT code, with a search for lower electronic states, 3 runs (116 to 121 atoms): 52 to 64 s each on one H100.", "search for a molecule's low forms with the learned potential OrbMol-v2, 4 runs (2 to 5 atoms): 8 to 19 s each on 8 vCPUs (AMD EPYC).", "r²SCAN+rVV10 relaxation of a molecule in our DFT code, with the learned potential OrbMol-v2 choosing the steps, 4 runs (2 to 5 atoms): 12 to 56 s each on 16 vCPUs (AMD EPYC, Intel Xeon).", "r²SCAN+rVV10 single point of a molecule in our DFT code, with a search for lower electronic states, 4 runs (2 to 5 atoms): 32 to 60 s each on 8 vCPUs (AMD EPYC).", "rev-vdW-DF2 single point of a molecule in our DFT code, with a search for lower electronic states, 4 runs (2 to 5 atoms): 18 to 40 s each on 8 vCPUs (AMD EPYC).", "RPBE single point of a molecule in our DFT code, with a search for lower electronic states, 4 runs (2 to 5 atoms): 9 to 22 s each on 8 vCPUs (AMD EPYC).", "HSE06-D3(BJ) single point of a molecule in our DFT code, with a search for lower electronic states, 4 runs (2 to 5 atoms): 19 to 46 s each on 8 vCPUs (AMD EPYC).", "ωB97M-V single point of a molecule in our DFT code, with a search for lower electronic states, 4 runs (2 to 5 atoms): 60 to 129 s each on 8 vCPUs (AMD EPYC).", "r²SCAN+rVV10 single point of the bulk crystal in our DFT code, with a search for lower electronic states (4 atoms): 5 s on 16 vCPUs (AMD EPYC).", "rev-vdW-DF2 single point of the bulk crystal in our DFT code, with a search for lower electronic states (4 atoms): 4 s on 16 vCPUs (AMD EPYC).", "RPBE single point of the bulk crystal in our DFT code, with a search for lower electronic states (4 atoms): 5 s on 16 vCPUs (AMD EPYC).", "HSE06-D3(BJ) single point of the bulk crystal in our DFT code, with a search for lower electronic states (4 atoms): 13 s on one H200.", "ωB97M-V single point of the bulk crystal in our DFT code, with a search for lower electronic states (4 atoms): 16 s on one H200."]}